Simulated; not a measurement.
{"formula": "Co2Rh5Ir3", "space_group": "C2/m", "property": "electric field gradients and quadrupole couplings", "method": {"name": "r²SCAN", "program": "dft", "known_error": "These runs use the DFT code's usual PAW data, as the ground state did."}, "notes": ["The gradients are for atoms at rest. Vzz is the tensor's principal value of largest size. A coupling is the size of eQVzz/h, for the isotope's tabulated quadrupole moment Q (Stone, IAEA, INDC(NDS)-0833, 2021). A site's number counts its element's sites in the structure's order.", "Spin–orbit coupling is left out, which can move the gradients at and beside Ir. In our tests it moved some heavy elements' by next to nothing, and Bi's in Bi₂Se₃ by over half.", "The gradients are those of the magnetic state, whose order, uneven filling of the orbitals or slight distortion can give a site a gradient or an asymmetry that the structure's symmetry forbids. Where it makes a site's atoms differ, the largest is given. An NQR line leaves out the hyperfine field of that order, which would split it.", "The remaining notes are on the crystal's structure and ground state.", "r²SCAN puts the magnetic metals Cr, Fe and Co too low in energy beside many of their compounds, so one that has been made can seem unstable, most of all where that element is among its competing phases.", "r²SCAN can give a metal moments that are too large, or that the real one lacks, and can choose the wrong order."], "caution": "Some of these results are doubtful; see the notes after them.", "structure": {"cell": {"a": 8.83, "b": 2.679, "c": 11.593, "beta": 101.62}, "sites": [["Co", "4i", 0.4006, 0, 0.8016], ["Rh", "2a", 0, 0, 0], ["Rh", "4i", 0.1979, 0, 0.3944], ["Rh", "4i", 0.2989, 0, 0.1011], ["Ir", "2d", 0, 0.5, 0.5], ["Ir", "4i", 0.0989, 0, 0.7035]], "relaxed_in": "r²SCAN", "starting_structure": "a calculated one from the Alexandria database"}, "values": {"sites": {"Co": {"Vzz_1e21_V_per_m2": -2.75, "asymmetry": 0.27, "isotope": "59Co", "quadrupole_coupling_size_MHz": 27.9, "highest_NQR_line_MHz": 5.94}, "Rh1": {"Vzz_1e21_V_per_m2": 3.1, "asymmetry": 0.03}, "Rh2": {"Vzz_1e21_V_per_m2": -1.72, "asymmetry": 0.81}, "Rh3": {"Vzz_1e21_V_per_m2": -0.58, "asymmetry": 0.37}, "Ir1": {"Vzz_1e21_V_per_m2": 2.52, "asymmetry": 0.71, "Vzz_axis": "at 90° to its shortest bond (to Ir)", "isotope": "191Ir", "quadrupole_coupling_size_MHz": 49.7, "highest_NQR_line_MHz": 26.8}, "Ir2": {"Vzz_1e21_V_per_m2": -2.57, "asymmetry": 0.97, "Vzz_axis": "along b (towards a neighbouring Ir)", "isotope": "191Ir", "quadrupole_coupling_size_MHz": 50.7, "highest_NQR_line_MHz": 29.0}}}, "ground_state": {"method": "r²SCAN", "program": "dft", "energy_above_hull_meV_per_atom": 45, "magnetic_order": "antiferromagnetic"}, "notes_on_the_results": {"notes": ["At Ir1, a coarser mesh of k-points changes the gradient by 7%.", "At Ir2, a coarser mesh of k-points changes the gradient by 8%.", "By Löwdin's projections in the DFT code, Ir1's d orbitals hold 7.85 electrons, and dxy + dx²−y² − (dxz + dyz)/2 − dz² is −0.05, with z along the axis of Vzz; Ir2's d orbitals hold 7.88 electrons, and dxy + dx²−y² − (dxz + dyz)/2 − dz² is +0.06, with z along the axis of Vzz. These counts move charge from anions to cations, so they compare only between sites with like neighbours, and to about 0.03 electron. A positive imbalance makes Vzz more positive, but uneven p orbitals, which aren't counted, often outweigh it.", "The gradient at Ir1 and Ir2 is less sure than the known error says.", "At Co, Rh1, Rh2 and Rh3, a coarser mesh of k-points may change the gradient by up to a quarter, or by 0.04 × 10²¹ V/m² where it is small.", "Where the asymmetry is near 1, Vzz's sign and axis say little."]}, "run_times": {"this_property": ["r²SCAN single point with electric field gradients (10 atoms, 3,500 k-points, spin-polarised): 5.0 min on 16 vCPUs (Intel Xeon).", "r²SCAN single point with electric field gradients on a coarser k-mesh as a check (10 atoms, 1,536 k-points, spin-polarised): 5.2 min on 16 vCPUs (Intel Xeon).", "r²SCAN single point (10 atoms, 720 k-points, spin-polarised): 7.3 min on 16 vCPUs (Intel Xeon).", "Together these used 4.7 vCPU-hours."]}}